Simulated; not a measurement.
{"formula": "YAgZnAl", "space_group": "F-43m", "property": "plasma frequency and Fermi velocity", "method": {"name": "r²SCAN", "program": "The DFT code and BoltzTraP2 26.3.1", "known_error": "In our tests on 28 metals, its plasma frequencies missed the measured ones by 13% in the median and were mostly too high, most of all in the magnets Fe and FeSn, at 1.7 and 2.6 times the measured."}, "notes": ["BoltzTraP2 interpolated the bands from 220 irreducible k-points. The sums over the Fermi surface are at 300 K, without spin–orbit coupling. The plasma frequency is Drude's, unscreened. All electrons are taken to have one mean free path λ, which isn't calculated. Correlations that make electrons heavier are left out."], "structure": {"cell": {"a": 6.707}, "sites": [["Y", "4a", 0, 0, 0], ["Ag", "4c", 0.25, 0.25, 0.25], ["Zn", "4d", 0.75, 0.75, 0.75], ["Al", "4b", 0.5, 0.5, 0.5]], "relaxed_in": "r²SCAN", "starting_structure": "a calculated one from the Alexandria database"}, "values": {"plasma_frequency_eV": 5.8, "rms_fermi_velocity_1e5_m_per_s": 9.57, "resistivity_times_mean_free_path_1e-16_ohm_m2": 14.0}, "ground_state": {"method": "r²SCAN", "program": "dft", "energy_above_hull_meV_per_atom": 83, "magnetic_order": "none"}, "notes_on_the_results": {"notes": ["On their own k-mesh, these sums have 0.27 states per eV and atom at the Fermi level."]}, "run_times": {"this_property": ["r²SCAN single point with band energies, 5 runs (4 atoms, 9×9×9 k-mesh): from 7 s (bands at 45 k-points) to 15 s (bands at 320 k-points) on 4 vCPUs (AMD EPYC), summing to 53 s.", "BoltzTraP2, band interpolation and Boltzmann transport, 3 runs (4 atoms, 1 band): from 4 s (104 irreducible k-points) to 6 s (220 irreducible k-points) on 4 vCPUs (AMD EPYC), summing to 15 s.", "Together these used 4.5 vCPU-minutes."]}}